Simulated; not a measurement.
{"formula": "K3Na3CoF8", "space_group": "R-3m", "property": "band gap", "method": {"name": "HSE06, without phonons or spin–orbit coupling", "program": "dft", "known_error": "In our tests on 44 magnetic insulators of 3d metals, HSE06 missed the measured gap, mostly an edge of absorption, by 0.7 eV on average, and was usually too wide."}, "notes": ["The least direct gap is taken within one spin.", "HSE06's band edges were sought on its k-mesh, at points where the ground state's bands lie at or near their edges, and where its own levels pointed to a narrower gap. So a place that symmetry doesn't fix is usually taken from those bands, and is only rough.", "Excitations within a partly filled d shell can absorb light far below this gap.", "Coordinates of k are in the reciprocal axes of the conventional cell.", "The remaining notes are on the crystal's structure and ground state.", "r²SCAN+U can choose the wrong magnetic order, or give one to a crystal that really has none."], "caution": "Some of these results are doubtful; see the notes after them.", "structure": {"cell": {"a": 6.736, "c": 17.851}, "sites": [["K", "9d", 0.5, 0, 0.5], ["Na", "9e", 0.5, 0, 0], ["Co", "3a", 0, 0, 0], ["F", "6c", 0, 0, 0.2625], ["F", "18h", 0.1483, 0.8517, 0.0636]], "relaxed_in": "r²SCAN+U (U = 2.3 eV on Co)", "starting_structure": "a calculated one from the Alexandria database"}, "values": {"band_gap_eV": 5.02, "gap_type": "between opposite spins", "valence_top_at": "near k = (0.33, 0, 1.33)", "conduction_bottom_at": "Γ", "least_direct_gap_eV": 5.09, "least_direct_gap_at": "Γ", "sizes_of_the_largest_moments_within_atomic_spheres_μB": {"Co": 2.67}}, "ground_state": {"method": "r²SCAN+U", "program": "dft", "energy_above_hull_meV_per_atom": 47, "band_gap_eV": 4.0, "magnetic_order": "ferromagnetic", "kind_of_order_is_decided_in_this_method": false}, "notes_on_the_results": {"notes": ["Those differ slightly, which adds to the error of any difference between the runs, and can by itself fail a check.", "The valence top is in the minority spin, and the conduction bottom in the other.", "HSE06's state is the lower of two that were found with the d or f orbitals filled differently, by 86 meV per atom.", "The remaining notes are on the crystal's structure and ground state.", "The magnetic order is undecided, since the lowest states are too close to rank with confidence."]}, "run_times": {"this_property": ["HSE06 single point with band energies (15 atoms, 3×3×3 k-mesh, bands at 3 k-points, spin-polarised): 60 s on 16 vCPUs (Intel Xeon).", "PBEsol+U single point (15 atoms, 16 k-points, spin-polarised): 14 s on 4 vCPUs (Intel Xeon).", "PBEsol+U search for the lowest filling of the orbitals (15 atoms, 16 k-points, spin-polarised, light settings): 2.5 min on 4 vCPUs (Intel Xeon).", "PBEsol+U single point, 5 runs (15 atoms, 16 k-points, spin-polarised): 17 to 18 s each on 4 vCPUs (Intel Xeon), summing to 87 s.", "HSE06 single point with band energies (15 atoms, 3×3×3 k-mesh, bands at 3 k-points, spin-polarised): 43 s on 16 vCPUs (Intel Xeon).", "Together these used 44 vCPU-minutes."]}}